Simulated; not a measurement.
{"formula": "Sr5Ge2Sb", "space_group": "I4/mcm", "property": "magnetic moments under pressure", "method": {"name": "r²SCAN, from cells of slightly less and more volume with the shape and atoms relaxed, at 0 K", "program": "dft", "known_error": "In our tests of r²SCAN on three strongly magnetic metals, the net moment's fall with pressure was within 12% of the measured one in two of them, but three times too small in YFe₂, and in 29 crystals whose d ln m/d ln V was 1 or more, another meta-GGA found no magnetic order in half, and typically differed by a factor of two in the rest."}, "notes": ["The values leave out spin–orbit coupling."], "caution": "The crystal's structure or ground state is in some doubt; see the notes after the results.", "values": {"log_moment_slope_with_log_volume": -0.07, "hydrostatic_bulk_modulus_GPa": 34.2}, "structure": {"cell": {"a": 8.32, "c": 15.572}, "sites": [["Sr", "4c", 0, 0, 0], ["Sr", "16l", 0.1697, 0.6697, 0.1401], ["Ge", "8h", 0.3844, 0.8844, 0], ["Sb", "4a", 0, 0, 0.25]], "relaxed_in": "r²SCAN", "starting_structure": "a calculated one from the Alexandria database"}, "ground_state": {"method": "r²SCAN", "program": "dft", "energy_above_hull_meV_per_atom": 0, "magnetic_order": "ferromagnetic", "kind_of_order_is_decided_in_this_method": false}, "notes_on_the_results": {"notes": ["With 2% less and more volume (steps of 0.02 in ln V), and the shape and atoms relaxed, in the same magnetic order, the pressure changes by +0.71 and −0.66 GPa, which is a bulk modulus of 34.2 GPa. Each 1% of volume changes a by 0.28% and c by 0.44%.", "The integral of the spin density's size, which is 0.12 μB per atom, changes by +0.12% when squeezed and by −0.14% when stretched, so d ln m/d ln V is −0.07. The net moment changes by +0.001 and −0.001 μB per formula unit.", "The remaining notes are on the crystal's structure and ground state.", "The magnetic order is undecided, since a rougher run with opposed spins, which are slight within the atomic spheres, ended near or below parallel spins and wasn't followed up. DFT often gives a metal weak moments that the real one lacks, so this one's may not be real."]}, "run_times": {"this_property": ["r²SCAN relaxation in a fixed cell, 5 runs (16 atoms, 200 k-points, spin-polarised): from 27 s (2 steps) to 91 s (3 steps) on 16 vCPUs, summing to 4.2 min."]}}